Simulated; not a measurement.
{"series": "W in conducting carbides, on a metal's site", "what_changes": "the host", "about": "These values are gathered from the members' own records, and the series may have further members that aren't given here. A pair of members is compared in the methods that have both. The methods disagree on it if two put it in opposite orders, each by more than any stated margin, and it's otherwise too close to tell if one is within that margin. Signs are counted likewise. A percentage is null where the mean size is within the margin. Agreement between methods doesn't show that they're right.", "quantities": [{"quantity": "the solution energy from the guest's element, with the replaced atom going to its own pure element, in eV", "methods_and_checks": [{"for": ["TiC (Ti site)", "Ti₂AlC (Al site)", "Ti₂AlC (Ti site)", "Ti₃SiC₂ (Ti site)", "V₂AlC (Al site)", "V₂AlC (V site)", "ZrC (Zr site)", "NbC (Nb site)", "Mo₂C (Mo site)", "hexagonal MoC (Mo site)", "HfC (Hf site)", "TaC (Ta site)", "Ta₂AlC (Al site)", "Ta₂AlC (Ta site)", "Ta₂C (Ta site)"], "about": "Calculated in the DFT code at 0 K, at r²SCAN's structures, which began from a learned potential's search. The other methods are single points. These solution energies haven't been checked against measurements."}, {"for": ["VC (V site)"], "about": "The other methods are single points. These solution energies haven't been checked against measurements."}], "members": [{"member": "TiC (Ti site)", "r²SCAN": 1.01, "PBEsol": 0.77, "RPBE": 0.79, "optB86b-vdW": 0.88}, {"member": "Ti₂AlC (Al site)", "r²SCAN": 2.51, "PBEsol": 2.48, "RPBE": 2.43, "optB86b-vdW": 2.41}, {"member": "Ti₂AlC (Ti site)", "r²SCAN": 0.82, "PBEsol": 0.6, "RPBE": 0.65, "optB86b-vdW": 0.66}, {"member": "Ti₃SiC₂ (Ti site)", "r²SCAN": 1.27, "PBEsol": 0.91, "RPBE": 1.0, "optB86b-vdW": 1.04}, {"member": "VC (V site)"}, {"member": "V₂AlC (Al site)", "r²SCAN": 1.35, "PBEsol": 1.39, "RPBE": 1.32, "optB86b-vdW": 1.34}, {"member": "V₂AlC (V site)", "r²SCAN": 0.93, "PBEsol": 0.79, "RPBE": 0.78, "optB86b-vdW": 0.79}, {"member": "ZrC (Zr site)", "r²SCAN": 1.89, "PBEsol": 1.57, "RPBE": 1.66, "optB86b-vdW": 1.69}, {"member": "NbC (Nb site)", "note": "Its own record lists a doubt.", "r²SCAN": 1.75, "PBEsol": 1.54, "RPBE": 1.57, "optB86b-vdW": 1.58}, {"member": "Mo₂C (Mo site)", "r²SCAN": 0.14, "PBEsol": 0.11, "RPBE": 0.12, "optB86b-vdW": 0.11}, {"member": "hexagonal MoC (Mo site)", "r²SCAN": -0.03, "PBEsol": -0.04, "RPBE": -0.03, "optB86b-vdW": -0.04}, {"member": "HfC (Hf site)", "r²SCAN": 2.06, "PBEsol": 1.74, "RPBE": 1.82, "optB86b-vdW": 1.85}, {"member": "TaC (Ta site)", "r²SCAN": 1.94, "PBEsol": 1.74, "RPBE": 1.76, "optB86b-vdW": 1.76}, {"member": "Ta₂AlC (Al site)", "r²SCAN": 1.49, "PBEsol": 1.52, "RPBE": 1.37, "optB86b-vdW": 1.47}, {"member": "Ta₂AlC (Ta site)", "r²SCAN": 1.2, "PBEsol": 1.03, "RPBE": 1.06, "optB86b-vdW": 1.04}, {"member": "Ta₂C (Ta site)", "r²SCAN": 1.0, "PBEsol": 0.74, "RPBE": 0.82, "optB86b-vdW": 0.79}]}, {"quantity": "the migration barrier of the guest and a vacancy as a pair, along the easiest direction, in eV"}, {"quantity": "the activation energy at a fixed concentration of vacancies, in eV"}, {"quantity": "the binding energy of the lowest pair of the guest and a vacancy, positive where they attract, in eV"}]}